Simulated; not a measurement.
{"formula": "KYb3F10", "space_group": "Fm-3m", "property": "electric field gradients and quadrupole couplings", "method": {"name": "r²SCAN", "program": "dft", "known_error": "In our tests on 74 crystals, none a known magnet or with a U, 83 quadrupole couplings lay typically 10% from the measured ones, but small ones can be far off, and in four salts with nearly degenerate d orbitals Fe's Mössbauer splittings were mostly 1.6 to 3 times too large."}, "notes": ["The gradients are for atoms at rest. Vzz is the tensor's principal value of largest size. A site's number counts its element's sites in the structure's order.", "Spin–orbit coupling is left out, which can move the gradients at and beside Yb. In our tests it moved some heavy elements' by next to nothing, and Bi's in Bi₂Se₃ by over half.", "The gradients are those of the magnetic state, whose order, uneven filling of the orbitals or slight distortion can give a site a gradient or an asymmetry that the structure's symmetry forbids. Where it makes a site's atoms differ, the largest is given.", "The remaining notes are on the crystal's structure and ground state.", "r²SCAN binds trivalent Yb too weakly, by about 0.6 eV for each Yb atom beyond its usual error, and divalent YbCl₂ by 0.4, in our tests against measurement. It also puts Yb's filled 4f levels too high, which narrows the gap of a compound of divalent Yb or closes it.", "Beside the open 4f shell of trivalent Ce, Eu or Yb, the gap in r²SCAN usually opens at the 4f levels, and was 4 to 8 times too narrow in our tests on five oxides.", "With spin–orbit coupling a gap in r²SCAN is usually too narrow, so it needn't be nearer the real one than the gap without.", "r²SCAN can choose the wrong magnetic order, or give one to a crystal that really has none."], "caution": "The crystal's structure or ground state is in some doubt; see the notes after the results.", "values": {"sites": {"K": {"Vzz_1e21_V_per_m2": 0.0}, "Yb": {"Vzz_1e21_V_per_m2": null}, "F1": {"Vzz_1e21_V_per_m2": -2.55, "asymmetry": 0.0, "Vzz_axis": "along ⟨111⟩"}, "F2": {"Vzz_1e21_V_per_m2": 5.98, "asymmetry": 0.37, "Vzz_axis": "along ⟨110⟩"}}}, "structure": {"cell": {"a": 11.385}, "sites": [["K", "8c", 0.25, 0.25, 0.25], ["Yb", "24e", 0.2597, 0, 0], ["F", "32f", 0.3877, 0.3877, 0.3877], ["F", "48h", 0, 0.1655, 0.1655]], "relaxed_in": "r²SCAN", "starting_structure": "a measured one from the Crystallography Open Database"}, "ground_state": {"method": "r²SCAN", "program": "dft", "energy_above_hull_meV_per_atom": 0, "magnetic_order": "ferromagnetic", "kind_of_order_is_decided_in_this_method": false}, "notes_on_the_results": {"notes": ["In 10²¹ V/m², Vzz comes out as +9.16 (asymmetry 0.00) at Yb. That isn't given as a value, since the f shell may be partly filled, and this calculation can't be relied on for which of its orbitals are filled.", "By Löwdin's projections, F1's p orbital along the axis of Vzz holds 1.90 electrons, and the two across it 1.87 each on average; F2's p orbital along the axis of Vzz holds 1.83 electrons, and the two across it 1.89 each on average. These counts move charge from anions to cations, so they compare only between sites with like neighbours, and to about 0.03 electron. In our tests an imbalance of under 0.2 electron followed the gradient poorly.", "The remaining notes are on the crystal's structure and ground state.", "The magnetic order is undecided, since the lowest states are too close to rank with confidence.", "The ground state's band edges weren't searched for again with spin–orbit coupling, so its gap with that may be too wide."]}, "run_times": {"this_property": ["r²SCAN single point with electric field gradients (28 atoms, 128 k-points, spin-polarised): 22 s on 16 vCPUs (AMD EPYC).", "r²SCAN single point (28 atoms, 128 k-points, spin-polarised): 25 s on 16 vCPUs (AMD EPYC).", "Together these used 13 vCPU-minutes."]}}